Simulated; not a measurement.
{"formula": "PdSbF6", "space_group": "Fm-3m", "property": "magnetic moments under pressure", "method": {"name": "r²SCAN, from cells of slightly less and more volume with the shape and atoms relaxed, at 0 K", "program": "dft", "known_error": "In our tests of r²SCAN on three strongly magnetic metals, the net moment's fall with pressure was within 12% of the measured one in two of them, but three times too small in YFe₂, and in 29 crystals whose d ln m/d ln V was 1 or more, another meta-GGA found no magnetic order in half, and typically differed by a factor of two in the rest."}, "notes": ["The values leave out spin–orbit coupling.", "The remaining notes are on the crystal's structure and ground state.", "Without a U, r²SCAN can turn an insulating oxide or halide with moments into a metal.", "r²SCAN can give a metal moments that are too large, or that the real one lacks, and can choose the wrong order."], "caution": "Some of these results are doubtful; see the notes after them.", "values": {"log_moment_slope_with_log_volume": -2.72, "hydrostatic_bulk_modulus_GPa": 43.1}, "structure": {"cell": {"a": 8.4}, "sites": [["Pd", "4a", 0, 0, 0], ["Sb", "4b", 0.5, 0.5, 0.5], ["F", "24e", 0.2678, 0, 0]], "relaxed_in": "r²SCAN", "starting_structure": "a calculated one from the Alexandria database"}, "ground_state": {"method": "r²SCAN", "program": "dft", "energy_above_hull_meV_per_atom": 96, "magnetic_order": "ferromagnetic"}, "notes_on_the_results": {"notes": ["With 2% less and more volume (steps of 0.02 in ln V), and the shape and atoms relaxed, in the same magnetic order, the pressure changes by +0.99 and −0.73 GPa, which is a bulk modulus of 43.1 GPa.", "The integral of the spin density's size, which is 0.18 μB per atom, changes by +5.02% when squeezed and by −5.86% when stretched, so d ln m/d ln V is −2.72. The net moment changes by +0.012 and −0.014 μB per formula unit.", "Its elastic constants give a hydrostatic bulk modulus of 33.6 GPa instead, so the modulus and any slopes are rough."]}, "run_times": {"this_property": ["r²SCAN relaxation in a fixed cell, 3 runs (8 atoms, 9×9×9 k-mesh, spin-polarised): from 9 s (3 steps) to 15 s (5 steps) on 16 vCPUs, summing to 36 s."]}}